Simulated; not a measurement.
{"formula": "Sc3SeBr4Cl3", "space_group": "P3m1", "property": "refractive index and optical absorption", "method": {"name": "r²SCAN+rVV10 by independent particles, moved to HSE06's gap, without excitons, local fields, phonons or spin–orbit coupling", "program": "dft", "known_error": "In our tests on 54 crystals with direct gaps over 1.2 eV, it missed the refractive index measured below the gap by 3% on average, while Abbe numbers were about a quarter too high, and absorption near the edge was often only half the measured."}, "notes": ["Local fields would lower the index and the absorption most for light polarised perpendicular to its layers. In our tests on four layered semiconductors, that index less the one within the layers was 0.2 to 0.6 too high, so a large birefringence may be half the real one, and a small one many times too small or of the wrong sign.", "The onsets share the error of HSE06's gap. In our tests on 150 semiconductors to which it gave 1 to 4 eV, HSE06 missed the measured gap by 0.3 eV on average, and was up to about 1 eV too narrow in ionic ones.", "Coordinates of k are in the reciprocal axes of the conventional cell.", "The remaining notes are on the crystal's structure and ground state.", "The gap of a halide in r²SCAN+rVV10 is typically 25 to 35% too narrow, by our tests."], "caution": "Some of these results are doubtful; see the notes after them.", "structure": {"cell": {"a": 7.559, "c": 6.11}, "sites": [["Sc", "3d", 0.1588, 0.8412, 0], ["Se", "1a", 0, 0, 0.2544], ["Br", "1b", "1/3", "2/3", 0.7396], ["Br", "3d", 0.4984, 0.5016, 0.2351], ["Cl", "3d", 0.8432, 0.1568, 0.7685]], "relaxed_in": "r²SCAN+rVV10", "starting_structure": "a calculated one from the Open Quantum Materials Database"}, "values": {"refractive_index_at_long_wavelengths": 2.04, "electronic_permittivity": 4.17, "refractive_index_at_589_nm": 2.13, "refractive_index_at_589_nm_by_polarisation": {"across c": 2.17, "along c": 2.05}, "birefringence_at_long_wavelengths": 0.091, "birefringence_at_589_nm": 0.116, "abbe_number": 15, "onset_of_direct_absorption_at_1_per_μm_eV": 3.69, "onset_above_band_gap_eV": 0.02, "onset_of_direct_absorption_at_10_per_μm_eV": 3.83, "direct_absorption_at_589_nm_per_μm": 0, "efficiency_of_an_ideal_solar_cell_0.5_μm_thick_by_direct_absorption_percent": 0.6}, "ground_state": {"method": "r²SCAN+rVV10", "program": "dft", "energy_above_hull_meV_per_atom": 26, "magnetic_order": "none"}, "notes_on_the_results": {"notes": ["Every transition is moved up by 0.83 eV, which makes the least direct gap 3.69 eV, as in HSE06. That is also its band gap, to within 0.02 eV.", "The transition across r²SCAN+rVV10's least direct gap, at a point near k = (0, 0.06, 0.02), is weak: its Kane energy 2|p|²/m is 0.41 eV, as a mean over polarisations (0.62 across c and 0.00 along c). Several states lie at each end, and the Kane energy is summed over those at one end. The first transition at that point whose mean Kane energy is 1 eV or more lies 1.53 eV higher.", "Some polarisation reaches 1 per μm at 3.69 eV, and at 3.79 eV all of them do, a spread of 0.10 eV. By axis, it is first reached at 3.69 eV across c and 3.79 eV along c.", "Up to 11 eV, the mean ε₂, smoothed by 0.1 eV, has peaks of 3.5 at 4.2 eV, 3.3 at 5.0 eV, 7.2 at 6.0 eV and 4.1 at 7.4 eV.", "Spin–orbit coupling, which is left out, narrows the least direct gap by 0.16 eV, and may move the onsets by as much."]}, "run_times": {"this_property": ["HSE06 single point with band energies (11 atoms, 36 k-points, bands at 4 k-points): 58 s on 16 vCPUs (Intel Xeon).", "r²SCAN+rVV10 single point with independent-particle optics (11 atoms, 80 k-points, 119 bands, k·p interpolation between the k-points): 70 s on 4 vCPUs (Intel Xeon).", "r²SCAN+rVV10 single point with independent-particle optics (11 atoms, 80 k-points, 1 k-point for the optics, 39 empty bands): 41 s on 4 vCPUs (Intel Xeon).", "Together these used 23 vCPU-minutes."]}}